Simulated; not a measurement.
{"title": "A matched pair for the selective deposition of HfO₂: Hf(NO₃)₄, with SiMe₃(NMe₂) as the inhibitor, on Cu(111) and on SiO₂", "precursor": "Hf(NO₃)₄ [tetrakis(nitrato)hafnium]", "inhibitor": "SiMe₃(NMe₂) [(dimethylamino)trimethylsilane]", "co-reactant": "H₂O [water]", "series": ["Selective deposition: each precursor, after SiMe₃(NMe₂) [(dimethylamino)trimethylsilane], on two surfaces. The first is bare Cu(111), and the second is amorphous SiO₂ with 4.1 OH per nm²", "Selective deposition: Hf(NO₃)₄ [tetrakis(nitrato)hafnium], after each inhibitor, on two surfaces. The first is bare Cu(111), and the second is amorphous SiO₂ with 4.1 OH per nm²"], "method": "Plane-wave PAW DFT, on periodic slabs. Learned potentials quenched any glass and proposed the poses and paths, and r²SCAN+rVV10 refined the lowest, so it gives the structures, bond lengths and charges. The other functionals' energies are single points on those structures, with hybrids only where the slab has a gap. A lower pose or path may exist, and only a few sorts of first reaction were searched. On a layer those were up to three sorts at what is left of the surface, and one attack on the inhibitor.", "known_errors": "Such calculations failed our test of whether they predict a measured selectivity. A kinetic rule, which we fixed beforehand, turned their energies into a call of growth on one surface, on the other, or with no selectivity. It was right for 22 of 50 published cases (44%), where always saying “no selectivity” is right for 25. Of the 25 selective cases it got 6 and had 3 backwards, and it called 9 of the other 25 selective. Where all the functionals agreed it was right for 19 of 38. On 24 further cases it got 11, as does that same guess. This tests the slabs, the energies and that rule together, and says nothing of any one energy's accuracy. The simpler comparisons of rates that are given here weren't tested themselves, and neither they nor the methods' agreement should be read as a forecast of whether or where a film grows. Each surface is one small, ideal patch, which is taken to stay as it is. A rate is that of the most reactive site that was found, however scarce, so a face with few such sites can seem as reactive as one with many. Steps, grain boundaries, dirt, later reactions, the precursor's decomposition in the gas and the growth of nuclei are left out, so a ratio of first steps' rates isn't a film's selectivity. This method's transition states missed our check against measurements: r²SCAN+rVV10 put 18 of 19, mostly of small molecules on silicon and metals, lower against the gas than experiments do, and was off by 0.38 eV on average (76% of their mean size, or 3.7 decades in a rate at 250 °C), and rev-vdW-DF2 by 0.30 eV (59%). A second check judged r²SCAN+rVV10's mean errors by pass marks that we fixed beforehand. Its measurements are mostly of small molecules, and its desorptions mostly of weakly bound ones, near 200 K. The 55 free-energy barriers to desorption from metals were 22% off, mostly too high, which passes, but is no better than guessing one value for all (rev-vdW-DF2 was 30% off, mostly too low, and misses). Without Au and Ag r²SCAN+rVV10's error is 32%, which would miss. The 31 on bare oxides and graphite were 18% off, which passes (rev-vdW-DF2 was 29% off, and misses). The 20 prefactors of desorption were 1.5 decades off, mostly too high, which only just passes, but is no better than guessing one value for all. The 16 free-energy barriers to a first reaction on metals were 26% off, mostly too low, which misses (rev-vdW-DF2 was 26% off, mostly too low, and misses). The 14 free-energy barriers to a layer's decomposition on metals were 51% off, mostly too high, which misses, and is no better than guessing one value for all (rev-vdW-DF2 was 50% off, and misses). The worst was four times too high, in a perfect layer that left its fragments no free site, and 3 more layers gave no value. The 10 chances that a precursor reacts at a collision were 4.2 decades off, too high in 8, which misses, and is no better than guessing one value for all (rev-vdW-DF2 was 4.0 decades off, too high in 8, and misses). About half of those references are our estimates from the dose that saturates a face, whereas the calculation is for its best site. The 12 chances that H₂ or CH₄ reacts at a collision with a metal were 1.6 decades off, too high in 12, which passes (rev-vdW-DF2 was 1.0 decades off, too high in 10, and passes). The 43 full layers' densities were 27% off, which misses. On metals the outcome was right for 42 of 43 molecules that react on heating, and 18 of 27 that leave whole, which misses. Another 5 of its slowest cases hadn't ended. No rate was checked for a precursor of Mo, Ru or Hf, on a native oxide, or for any precursor on a layer. The SiO₂ slab isn't in its lowest form. The values here count from the slab as it was prepared, unless they say otherwise.", "definitions": "Energies are electronic ones, in eV, with no zero-point term. A binding energy, a top and a reaction energy count from the surface and the molecule apart, and are negative where they lie lower. A reaction's top is its highest saddle, or what stands in for one, and its products may lie higher still. Its barrier is that top above the whole molecule's bound state, as it's given. No barrier was searched between that state and the gas or a path's start, so the desorption barrier is taken as the binding's size. A reaction's values are those of the site where its path was followed, and its product may lie lower at another. A table of the fastest reaction's rates takes each method's own fastest at each temperature. But on a layer each reaction's way in from the gas was followed too, and gives the top where it's the harder step. A layer's loss counts from the intact layer, with any co-reactant apart. It's that of one of the better-held molecules, so a weaker one may go sooner, and the last ones later. A method that has no value for it is given r²SCAN+rVV10's in the fates. Those and the uptakes are a freshly dosed layer's, before any co-reactant. A star marks what is bound to the surface, and ·H a molecule or ligand that has taken up a hydrogen.", "rates": {"about": "Rates are by transition-state theory, from each named method's energies on r²SCAN+rVV10's structures, with a value for each temperature. The spread is the range of the methods' logarithms. rev-vdW-DF2 and optB88-vdW are close kin, so their agreement shows little. Gases are ideal, with their translation, rigid rotation, symmetry number and spin. Calculated vibrations are r²SCAN+rVV10's harmonic ones, of the whole molecule and of the surface's light atoms that it engages. A small imaginary one counts as real, and any under 50 cm⁻¹ is raised to that. Estimated vibrations come from a rule of ours, which turns a gas's rigid motions into soft vibrations and is fitted to calculated ones, so their prefactors are only typical ones. On 919 calculated states, most of them outside that fit, it misses the free energy's thermal part by 12% on average (about 13-fold in a rate at 280 °C), and by far more with bulky ligands, so it's shifted to match a like calculated state where there is one. For a bulky precursor that is bonded or reacting on an insulator's layer, that shift instead comes from fits of ours to how tightly its structure is held, made on about 4,000 calculated states. With each face left out in turn, they miss those states' thermal part by 5% on average (about threefold in a rate at 250 °C). They're less sure in the most crowded states, and at a top that is no saddle. Every site is taken to cover 0.2 nm², to match the calculated one, to ignore its neighbours and to trap each molecule that strikes it while it's empty. Desorption follows from that by detailed balance. “At once” marks a constant over kT/h, about 10¹³ s⁻¹, where this theory fails and no spread is given. A reaction's rate is how fast an unreacted site is converted for good, if that were its only reaction. A product can fall back until its by-product leaves, or until a further step uses it up, which is assumed to take a second. Only the time that a site spends unreacted is counted, so a rate can exceed that step's. A reaction with no barrier, whose product lies below the bound molecule, is taken straight from the gas, with no wait as that molecule, so its rate is an upper limit. A layer's group that leaves as a molecule counts as lost only once it's in the gas. An H atom that splits off an arriving molecule on a metal is assumed not to return. The rate includes the wait for a molecule, so it can't exceed the collisions, and methods that all reach that limit may still differ on the barrier. Tunnelling, other conformers and a weakly bound molecule's free gliding are left out, so the spread isn't the whole error. These are single steps on an ideal face, and not rates of growth.", "celsius": [150, 250, 350], "pressures_Pa": {"precursor": 10, "inhibitor": 100, "co-reactant": 100}}, "surfaces": {"Cu(111)": {"is": "bare Cu(111)", "work_function_eV": {"r²SCAN+rVV10": 4.93}}, "SiO₂": {"is": "amorphous SiO₂ with 4.1 OH per nm²", "note": "This is one patch of 1.5 nm² of one glass, whose sites differ from each other and from other patches'. It has strained small rings, and hollows about 5 Å deep.", "slab's_band_edges_from_the_vacuum_eV": {"r²SCAN+rVV10": {"highest_filled": -8.15, "lowest_empty": -1.93}, "HSE06-D3(BJ)": {"highest_filled": -9.09, "lowest_empty": -1.75}}}}, "precursor_on_the_clean_surfaces": {"Cu(111)": {"cell": "0.88 nm², 64 atoms before the gas, 4×4 k-points and 540 eV", "doubts": ["Some of these results are doubtful; see the notes after them."], "whole_molecule": {"held_by": "5 bonds between its O and the face's Cu", "shortest_distances_Å": {"its O to the face's Cu": 1.96}, "its_most_stretched_bond": "N–O, by 22%", "bader_charge_of_the_bound_molecule_e": -1.46, "binding_energy_eV": {"r²SCAN+rVV10": -1.46, "rev-vdW-DF2": -0.7, "optB88-vdW": -1.02, "spread": "0.76 eV (52%)"}, "vibrations": "calculated", "desorption": {"log10_prefactor_per_second_at_250_C": 18.3, "log10_rate_constant_per_second": {"r²SCAN+rVV10": [1.0, 4.4, 6.6], "rev-vdW-DF2": [10.1, 11.7, 12.8], "optB88-vdW": [6.3, 8.6, 10.2], "spread": [9.1, 7.3, 6.2]}}}, "fastest_reaction_by_r²SCAN+rVV10_at_250_C": {"equation": "Hf(NO₃)₄ → HfN₄O₁₂*, with its ring open", "doubts": ["Some of these results are doubtful; see the notes after them."], "sort": "scission of its N–O bond", "bader_charge_of_the_gas's_atoms_at_its_end_e": -1.49, "reaction_energy_eV": {"r²SCAN+rVV10": -3.5, "rev-vdW-DF2": -2.69, "optB88-vdW": -3.04, "spread": "0.81 eV (23%)"}, "vibrations": "calculated", "notes_on_the_results": {"doubts": ["No barrier was found on the path to its product, so its rate is an upper limit.", "Its reaction energy is that of a lower form of the product, to which no way was calculated."]}}, "log10_rate_of_the_fastest_reaction_per_site_per_second": {"r²SCAN+rVV10": [4.1, 4.0, 4.0], "rev-vdW-DF2": [4.1, 4.0, 4.0], "optB88-vdW": [4.1, 4.0, 4.0], "spread": [0.0, 0.0, 0.0]}, "notes_on_the_results": {"doubts": ["The bound molecule has a bond far longer than in the gas (N–O, by 22%), so it's only loosely called whole."]}}, "SiO₂": {"cell": "1.45 nm², 101 atoms before the gas, 1×1 k-points and 540 eV", "whole_molecule": {"held_by": "1 bond between its Hf and the face's O and 2 hydrogen bonds between its O and the face's H", "shortest_distances_Å": {"its Hf to the face's O": 2.3, "its O to the face's H": 1.88}, "its_most_stretched_bond": "Hf–O, by 8%", "bader_charge_of_the_bound_molecule_e": -0.08, "binding_energy_eV": {"r²SCAN+rVV10": -1.58, "rev-vdW-DF2": -1.32, "optB88-vdW": -1.7, "HSE06-D3(BJ)": -1.44, "ωB97M-V": -1.6, "spread": "0.38 eV (24%)"}, "vibrations": "calculated", "desorption": {"log10_prefactor_per_second_at_250_C": 20.7, "log10_rate_constant_per_second": {"r²SCAN+rVV10": [3.1, 6.4, 8.7], "rev-vdW-DF2": [6.2, 9.0, 10.8], "optB88-vdW": [1.6, 5.3, 7.7], "HSE06-D3(BJ)": [4.7, 7.8, 9.8], "ωB97M-V": [2.8, 6.3, 8.6], "spread": [4.6, 3.7, 3.1]}}}, "fastest_reaction_by_r²SCAN+rVV10_at_250_C": {"equation": "O–H* + Hf(NO₃)₄ → O–Hf(NO₃)₃* + HNO₃", "sort": "exchange of its NO₃ with the face's O–H", "lengths_at_its_top_Å": {"O–H, parting": 0.97, "H–O, forming": 2.13, "Hf–O, forming": 2.3}, "barrier_eV": {"r²SCAN+rVV10": 1.09, "rev-vdW-DF2": 1.07, "optB88-vdW": 1.18, "HSE06-D3(BJ)": 1.09, "ωB97M-V": 1.05, "spread": "0.13 eV (12%)"}, "top_eV": {"r²SCAN+rVV10": -0.49, "rev-vdW-DF2": -0.25, "optB88-vdW": -0.52, "HSE06-D3(BJ)": -0.35, "ωB97M-V": -0.55, "spread": "0.30 eV (61%)"}, "reaction_energy_with_the_by_product_in_the_gas_eV": {"r²SCAN+rVV10": -0.33, "rev-vdW-DF2": -0.19, "optB88-vdW": -0.35, "HSE06-D3(BJ)": -0.32, "ωB97M-V": -0.33, "spread": "0.16 eV (48%)"}, "the_same_with_the_product_settled_to_a_lower_form_which_the_rates_do_not_use_eV": {"r²SCAN+rVV10": -0.5, "rev-vdW-DF2": -0.39, "optB88-vdW": -0.57, "HSE06-D3(BJ)": -0.51, "ωB97M-V": -0.5, "spread": "0.18 eV (36%)"}, "desorption_barrier_of_the_by_product_eV": {"r²SCAN+rVV10": 0.69, "rev-vdW-DF2": 0.54, "optB88-vdW": 0.64, "HSE06-D3(BJ)": 0.54, "ωB97M-V": 0.65, "spread": "0.15 eV (22%)"}, "vibrations": "calculated", "log10_prefactor_per_second_at_250_C": 14.6}, "log10_rate_of_the_fastest_reaction_per_site_per_second": {"r²SCAN+rVV10": [1.3, 1.4, 0.9], "rev-vdW-DF2": [-0.6, -0.9, -1.2], "optB88-vdW": [0.1, 1.6, 1.0], "HSE06-D3(BJ)": [0.6, 0.1, -0.3], "ωB97M-V": [1.8, 2.0, 1.3], "spread": [2.4, 2.9, 2.5]}}}, "inhibitor_on_the_clean_surfaces": {"Cu(111)": {"cell": "0.88 nm², 64 atoms before the gas, 4×4 k-points and 510 eV", "whole_molecule": {"held_by": "no bond or hydrogen bond, going by distances", "shortest_distances_Å": {"its N to the face's Cu": 2.36}, "its_most_stretched_bond": "Si–N, by 4%", "bader_charge_of_the_bound_molecule_e": 0.0, "binding_energy_eV": {"r²SCAN+rVV10": -0.93, "rev-vdW-DF2": -0.66, "optB88-vdW": -0.81, "spread": "0.27 eV (29%)"}, "vibrations": "calculated", "desorption": {"log10_prefactor_per_second_at_250_C": 18.0, "log10_rate_constant_per_second": {"r²SCAN+rVV10": [7.8, 9.7, 11.0], "rev-vdW-DF2": [11.0, 12.4, "at once"], "optB88-vdW": [9.2, 10.9, 12.0], "spread": [3.2, 2.7, null]}}}, "fastest_reaction_by_r²SCAN+rVV10_at_250_C": {"equation": "SiMe₃(NMe₂) → C₅H₁₄NSi* + H*, by C–H scission", "doubts": ["Some of these results are doubtful; see the notes after them."], "sort": "scission of one of its C–H bonds", "lengths_at_its_top_Å": {"C–H, parting": 2.1}, "bader_charge_of_the_gas's_atoms_at_its_end_e": -0.26, "barrier_eV": {"r²SCAN+rVV10": 0.96, "rev-vdW-DF2": 0.87, "optB88-vdW": 0.94, "spread": "0.09 eV (9%)"}, "top_eV": {"r²SCAN+rVV10": 0.03, "rev-vdW-DF2": 0.21, "optB88-vdW": 0.13, "spread": "0.18 eV"}, "reaction_energy_eV": {"r²SCAN+rVV10": -0.37, "rev-vdW-DF2": -0.09, "optB88-vdW": -0.17, "spread": "0.28 eV (76%)"}, "vibrations": "calculated", "log10_prefactor_per_second_at_250_C": 13.2, "notes_on_the_results": {"doubts": ["By r²SCAN+rVV10 at 250 °C its H could return within a second, so its rate holds only if that H is carried off."]}}, "log10_rate_of_the_fastest_reaction_per_site_per_second": {"r²SCAN+rVV10": [0.8, 0.7, 0.7], "rev-vdW-DF2": [-1.3, -1.0, -0.8], "optB88-vdW": [-0.3, -0.2, -0.1], "spread": [2.1, 1.7, 1.5]}, "other_reactions": [{"equation": "SiMe₃(NMe₂) → SiMe₃* + NMe₂*", "r²SCAN+rVV10": {"top_eV": 0.87, "reaction_energy_eV": -0.45}}]}, "SiO₂": {"cell": "1.45 nm², 101 atoms before the gas, 1×1 k-points and 540 eV", "whole_molecule": {"held_by": "1 hydrogen bond between its N and the face's H", "shortest_distances_Å": {"its N to the face's H": 1.61}, "its_most_stretched_bond": "Si–N, by 3%", "bader_charge_of_the_bound_molecule_e": 0.12, "binding_energy_eV": {"r²SCAN+rVV10": -1.08, "rev-vdW-DF2": -1.06, "optB88-vdW": -1.3, "HSE06-D3(BJ)": -1.18, "ωB97M-V": -1.06, "spread": "0.24 eV (22%)"}, "vibrations": "calculated", "desorption": {"log10_prefactor_per_second_at_250_C": 18.4, "log10_rate_constant_per_second": {"r²SCAN+rVV10": [6.5, 8.8, 10.3], "rev-vdW-DF2": [6.8, 9.0, 10.5], "optB88-vdW": [4.0, 6.7, 8.6], "HSE06-D3(BJ)": [5.4, 7.9, 9.6], "ωB97M-V": [6.9, 9.1, 10.6], "spread": [2.9, 2.4, 2.0]}}}, "fastest_reaction_by_r²SCAN+rVV10_at_250_C": {"equation": "O–H* + SiMe₃(NMe₂) → O–SiMe₃* + HNMe₂", "doubts": ["Some of these results are doubtful; see the notes after them."], "sort": "exchange of its NMe₂ with the face's O–H", "lengths_at_its_top_Å": {"O–H, parting": 2.16, "H–N, forming": 1.02, "Si–O, forming": 1.93}, "barrier_eV": {"r²SCAN+rVV10": 0.45, "rev-vdW-DF2": 0.48, "optB88-vdW": 0.43, "HSE06-D3(BJ)": 0.54, "ωB97M-V": 0.38, "spread": "0.16 eV (36%)"}, "top_eV": {"r²SCAN+rVV10": -0.64, "rev-vdW-DF2": -0.59, "optB88-vdW": -0.87, "HSE06-D3(BJ)": -0.64, "ωB97M-V": -0.68, "spread": "0.28 eV (44%)"}, "reaction_energy_with_the_by_product_in_the_gas_eV": {"r²SCAN+rVV10": -0.99, "rev-vdW-DF2": -0.92, "optB88-vdW": -1.02, "HSE06-D3(BJ)": -1.01, "ωB97M-V": -1.0, "spread": "0.10 eV (10%)"}, "desorption_barrier_of_the_by_product_eV": {"r²SCAN+rVV10": 0.51, "rev-vdW-DF2": 0.47, "optB88-vdW": 0.66, "HSE06-D3(BJ)": 0.54, "ωB97M-V": 0.54, "spread": "0.19 eV (37%)"}, "vibrations": "calculated", "log10_prefactor_per_second_at_250_C": 12.1, "notes_on_the_results": {"doubts": ["An approximate top stands in for its transition state, so its rate is rough.", "Its top is a saddle that a separate search of ours found, and wasn't converged again here."]}}, "log10_rate_of_the_fastest_reaction_per_site_per_second": {"r²SCAN+rVV10": [4.4, 3.3, 2.6], "rev-vdW-DF2": [3.8, 2.8, 2.2], "optB88-vdW": [5.2, 5.1, 4.4], "HSE06-D3(BJ)": [4.1, 3.3, 2.6], "ωB97M-V": [4.8, 3.7, 2.9], "spread": [1.4, 2.3, 2.2]}}}, "inhibitor_layers": {"Cu(111)": {"form": "a layer of SiC₅H₁₄N from SiMe₃(NMe₂), held by C–Cu bonds (SiMe₃(NMe₂) → SiC₅H₁₄N* + ½ H₂)", "height_Å": 6.2, "bonds_to_the_face": {"C–Cu": {"for_each_molecule": 1.5, "mean_Å": 2.17}, "N–Cu": {"for_each_molecule": 0.2, "mean_Å": 2.19}}, "share_of_the_face_hidden_from_above": 0.98, "widest_opening_from_above_Å": 0.5, "widest_opening_with_one_missing_Å": 5.2, "energy_of_adding_the_first_eV": {"r²SCAN+rVV10": -0.1, "rev-vdW-DF2": 0.21, "optB88-vdW": 0.15, "spread": "0.31 eV (310%)"}, "notes_on_the_results": {"doubts": ["By r²SCAN+rVV10 this form wouldn't be taken up in 100 s at 100 Pa and then stay for a second, between 100 and 300 °C, so the layer may not form.", "At 200 °C, with the inhibitor at 100 Pa and what it gives off at 0.1 Pa, this layer's free energy is about 2.2 eV a cell above that of the clean face, by r²SCAN+rVV10 and a lone molecule's thermal terms. So it would fill only with more of the inhibitor, or less of that gas."]}}, "SiO₂": {"form": "a layer of SiC₃H₉ from SiMe₃(NMe₂), held by Si–O bonds, in place of some of the face's H (SiMe₃(NMe₂) + H* → SiC₃H₉* + C₂H₇N)", "molecules_in_the_cell": 4, "molecules_per_nm2": 2.8, "height_Å": 3.1, "bonds_to_the_face": {"Si–O": {"for_each_molecule": 1.0, "mean_Å": 1.67}}, "share_of_the_face_hidden_from_above": 0.79, "widest_opening_from_above_Å": 3.2, "widest_opening_with_one_missing_Å": 5.1, "face's_protons_left_in_the_cell": {"O–H": 2}, "energy_of_adding_the_first_eV": {"r²SCAN+rVV10": -1.06, "rev-vdW-DF2": -0.97, "optB88-vdW": -1.11, "HSE06-D3(BJ)": -1.12, "ωB97M-V": -1.06, "spread": "0.15 eV (14%)"}, "loss_by_heat": {"equation": "C₃H₉OSi* + H* → C₃H₁₀OSi", "doubts": ["Some of these results are doubtful; see the notes after them."], "top_eV": {"r²SCAN+rVV10": 1.49, "rev-vdW-DF2": 1.39, "optB88-vdW": 1.46, "HSE06-D3(BJ)": 1.59, "ωB97M-V": 1.52, "spread": "0.20 eV (13%)"}, "reaction_energy_with_the_by_product_in_the_gas_eV": {"r²SCAN+rVV10": 2.16, "rev-vdW-DF2": 1.95, "optB88-vdW": 2.21, "HSE06-D3(BJ)": 2.31, "ωB97M-V": 2.17, "spread": "0.36 eV (17%)"}, "vibrations": "calculated and estimated", "log10_rate_per_molecule_per_second": {"r²SCAN+rVV10": [-5.6, -1.4, 1.1], "rev-vdW-DF2": [-3.7, -0.4, 1.9], "optB88-vdW": [-6.0, -1.5, 1.2], "HSE06-D3(BJ)": [-7.2, -2.5, 0.2], "ωB97M-V": [-5.7, -1.7, 0.8], "spread": [3.5, 2.1, 1.7]}, "notes_on_the_results": {"doubts": ["Its top has no imaginary vibration among the atoms that were moved, so it's very flat, or needs more of the face to move.", "A path with a saddle 0.28 eV lower was passed over, for its poorer product or its other stages.", "The step C₃H₉OSi* + H* → C₃H₁₀OSi uses up a cell's 2 remaining acidic H, so by itself it can take at most 2 of its 4 molecules, and only thins the layer.", "The layer is crowded, in that its weakest molecule gains 0.4 eV less than a lone one in r²SCAN+rVV10. Any one molecule's loss can relieve that, so a fast loss may only thin the layer."]}}, "loss_by_H₂O": {"equation": "C₃H₉Si* + H₂O → C₃H₁₀OSi + H*", "doubts": ["Some of these results are doubtful; see the notes after them."], "top_eV": {"rev-vdW-DF2": 1.15, "HSE06-D3(BJ)": 1.27, "ωB97M-V": 1.22}, "reaction_energy_with_the_by_product_in_the_gas_eV": {"rev-vdW-DF2": 0.29, "optB88-vdW": 0.51, "HSE06-D3(BJ)": 0.46, "ωB97M-V": 0.45}, "vibrations": "calculated", "log10_rate_per_molecule_per_second": {"rev-vdW-DF2": [-12.5, -9.8], "HSE06-D3(BJ)": [-14.0, -11.0, -9.0], "ωB97M-V": [-13.4, -10.5, -8.6]}, "notes_on_the_results": {"doubts": ["The layer is crowded, in that its weakest molecule gains 0.4 eV less than a lone one in r²SCAN+rVV10. Any one molecule's loss can relieve that, so a fast loss may only thin the layer."]}}}}, "precursor_on_a_full_layer": {"Cu(111)": "It wasn't calculated, since this layer isn't shown to stay at any of these temperatures, by any of the methods.", "SiO₂": {"note": "These take the layer as given, though r²SCAN+rVV10 doesn't show it to stay at 350 °C.", "cell": "1.45 nm², with 149 atoms in the slab and its layer, 1×1 k-points and a cutoff of 540 eV", "whole_molecule": {"held_by": "no bond or hydrogen bond, going by distances", "shortest_distances_Å": {"its N to an inhibitor's H": 2.6}, "height_of_its_Hf_above_the_undisturbed_layer's_highest_heavy_atom_Å": 1.3, "bader_charge_of_the_bound_molecule_e": -0.05, "binding_energy_eV": {"r²SCAN+rVV10": -0.72, "rev-vdW-DF2": -0.57, "optB88-vdW": -0.93, "HSE06-D3(BJ)": -0.65, "ωB97M-V": -0.79, "spread": "0.36 eV (50%)"}, "vibrations": "estimated", "desorption": {"log10_prefactor_per_second_at_250_C": 17.7, "log10_rate_constant_per_second": {"r²SCAN+rVV10": [10.3, 11.8, 12.7], "rev-vdW-DF2": [12.2, "at once", "at once"], "optB88-vdW": [7.9, 9.8, 11.1], "HSE06-D3(BJ)": [11.2, 12.4, "at once"], "ωB97M-V": [9.6, 11.1, 12.2], "spread": [4.3, null, null]}}}, "fastest_reaction_by_r²SCAN+rVV10_at_250_C": {"equation": "O–[C₃H₉Si]* + Hf(NO₃)₄ → O–Hf(NO₃)₃* + [C₃H₉Si]NO₃, where the inhibitor's group is in square brackets", "sort": "an attack across the Si–O bond that anchors the inhibitor", "lengths_at_its_top_Å": {"Si–O, parting": 2.4, "Si–O, forming": 2.0, "Hf–O, forming": 2.09}, "barrier_eV": {"r²SCAN+rVV10": 1.87, "rev-vdW-DF2": 2.09, "optB88-vdW": 1.95, "HSE06-D3(BJ)": 2.33, "ωB97M-V": 1.76, "spread": "0.57 eV (30%)"}, "top_eV": {"r²SCAN+rVV10": 1.14, "rev-vdW-DF2": 1.52, "optB88-vdW": 1.02, "HSE06-D3(BJ)": 1.67, "ωB97M-V": 0.97, "spread": "0.70 eV (61%)"}, "reaction_energy_with_the_by_product_in_the_gas_eV": {"r²SCAN+rVV10": 0.07, "rev-vdW-DF2": 0.18, "optB88-vdW": 0.1, "HSE06-D3(BJ)": 0.21, "ωB97M-V": 0.08, "spread": "0.14 eV"}, "desorption_barrier_of_the_by_product_eV": "The products lie under 0.1 eV higher apart than where the path ended, which may be a strained state.", "vibrations": "estimated", "log10_prefactor_per_second_at_250_C": 9.6}, "log10_rate_of_the_fastest_reaction_per_site_per_second": {"r²SCAN+rVV10": [-18.9, -16.1, -14.2], "rev-vdW-DF2": [-23.4, -19.8, -17.3], "optB88-vdW": [-17.5, -15.0, -13.2], "HSE06-D3(BJ)": [-24.5, -20.5, -17.8], "ωB97M-V": [-16.8, -14.4, -12.8], "spread": [7.7, 6.1, 5.0]}, "other_reactions": [{"equation": "O–H* + Hf(NO₃)₄ → O–Hf(NO₃)₃* + HNO₃", "r²SCAN+rVV10": {"top_eV": 1.4, "reaction_energy_with_the_by_product_in_the_gas_eV": 1.36}}]}}, "precursor_on_a_layer_with_one_molecule_missing": {"Cu(111)": "It wasn't calculated, since this layer isn't shown to stay at any of these temperatures, by any of the methods.", "SiO₂": {"note": "These take the layer as given, though r²SCAN+rVV10 doesn't show it to stay at 350 °C.", "cell": "1.45 nm², with 137 atoms in the slab and its layer, 1×1 k-points and a cutoff of 540 eV", "whole_molecule": {"held_by": "bonding of its Hf to the face's O and hydrogen bonding of its O to the face's H", "shortest_distances_Å": {"its O to the face's H": 2.12, "its Hf to the face's O": 2.32}, "height_of_its_Hf_above_the_undisturbed_layer's_highest_heavy_atom_Å": 0.3, "bader_charge_of_the_bound_molecule_e": -0.12, "binding_energy_eV": {"r²SCAN+rVV10": -1.04, "rev-vdW-DF2": -0.77, "optB88-vdW": -1.15, "HSE06-D3(BJ)": -0.82, "ωB97M-V": -1.07, "spread": "0.38 eV (37%)"}, "vibrations": "estimated", "desorption": {"log10_prefactor_per_second_at_250_C": 19.5, "log10_rate_constant_per_second": {"r²SCAN+rVV10": [8.5, 10.6, 12.0], "rev-vdW-DF2": [11.7, "at once", "at once"], "optB88-vdW": [7.2, 9.6, 11.1], "HSE06-D3(BJ)": [11.0, 12.7, "at once"], "ωB97M-V": [8.1, 10.3, 11.8], "spread": [4.5, null, null]}}}, "fastest_reaction_by_r²SCAN+rVV10_at_250_C": {"equation": "O–H* + Hf(NO₃)₄ → O–Hf(NO₃)₃* + HNO₃", "sort": "exchange of its NO₃ with the face's O–H", "lengths_at_its_top_Å": {"O–H, parting": 1.18, "H–O, forming": 1.24, "Hf–O, forming": 2.18}, "barrier_eV": {"r²SCAN+rVV10": 0.34, "rev-vdW-DF2": 0.36, "optB88-vdW": 0.32, "HSE06-D3(BJ)": 0.36, "ωB97M-V": 0.39, "spread": "0.07 eV (21%)"}, "top_eV": {"r²SCAN+rVV10": -0.7, "rev-vdW-DF2": -0.41, "optB88-vdW": -0.83, "HSE06-D3(BJ)": -0.46, "ωB97M-V": -0.69, "spread": "0.42 eV (60%)"}, "reaction_energy_with_the_by_product_in_the_gas_eV": {"r²SCAN+rVV10": 0.15, "rev-vdW-DF2": 0.27, "optB88-vdW": -0.03, "HSE06-D3(BJ)": 0.17, "ωB97M-V": 0.09, "spread": "0.30 eV (200%)"}, "desorption_barrier_of_the_by_product_eV": {"r²SCAN+rVV10": 0.88, "rev-vdW-DF2": 0.72, "optB88-vdW": 0.85, "HSE06-D3(BJ)": 0.68, "ωB97M-V": 0.84, "spread": "0.20 eV (23%)"}, "vibrations": "calculated and estimated", "log10_prefactor_per_second_at_250_C": 12.4}, "log10_rate_of_the_fastest_reaction_per_site_per_second": {"r²SCAN+rVV10": [0.3, 0.7, 0.9], "rev-vdW-DF2": [-1.1, -0.5, -0.3], "optB88-vdW": [2.4, 2.3, 2.3], "HSE06-D3(BJ)": [0.1, 0.4, 0.3], "ωB97M-V": [1.0, 1.2, 1.3], "spread": [3.5, 2.8, 2.6]}, "other_reactions": [{"equation": "O–[C₃H₉Si]* + Hf(NO₃)₄ → O–Hf(NO₃)₃* + [C₃H₉Si]NO₃, where the inhibitor's group is in square brackets", "r²SCAN+rVV10": {"top_eV": 0.99, "reaction_energy_with_the_by_product_in_the_gas_eV": -0.17}}]}}, "comparison": {"about": "These are calculated steps on ideal slabs, and no forecast of whether or where a film grows, even where the methods agree. A rule that we built on such steps called 22 of 50 published cases of selective deposition rightly (44%), where always saying “no selectivity” gets 25. What follows comes from the same states as the rates above. The precursor's uptake is how often an empty site gains it for at least a second. Where the bound molecule stays that long, every collision is assumed to count, less any that a calculated saddle before that state turns back. Otherwise it's the collisions times the chance of its likeliest reaction that leaves its central atom there. It has a range where a product can fall back or carry that atom off, or where the whole molecule, if it ignored its neighbours, would fill most sites but leaves within a second, as the further step that uses that state up takes a second or no time. Where r²SCAN+rVV10 has a by-product leave within that second, its calculated exit is the further step, and gives no range. By our own criterion the inhibitor stays where a lone molecule takes the layer's form within 100 s at 100 Pa, and then can't return to the gas within a second. A form that loses an H to a metal, or an acidic one to a bare metallic nitride's N or a metal's adsorbed O (whose hop to the metal is assumed), stays instead unless it's over 0.2 eV uphill in free energy, with that H adsorbed or gone as H₂ at 0.1 Pa, and always where we lack the H's energy. The layer is then taken to be complete, unless heat removes one of its molecules, or takes one over the top of a scission on a metal (other than a β hydrogen's), within a second, which may only thin it, and the precursor then has no rate. Nor has it where a form that wouldn't last crosses such a top, or loses one of two fragments other than H, sooner than it returns to the gas. Otherwise, where no form stays the surface is taken to be clean, though a few molecules may still break there, and where only another form does, whose layer wasn't calculated, the precursor has no rate. A layer is full by our own cut-off on what a further molecule gains, and a missing molecule's site is as it was before the inhibitor came. Further bonds, cross-links and reactions of a molecule's leftover ligands are left out, and only a few sorts of loss were searched. A form that has given off a by-product is assumed not to return, though on a hydroxylated oxide it might, by taking a neighbouring OH's proton.", "the_inhibitor's_fate": {"Cu(111)": {"r²SCAN+rVV10": ["doesn't stay", "doesn't stay", "doesn't stay"], "rev-vdW-DF2": ["doesn't stay", "doesn't stay", "doesn't stay"], "optB88-vdW": ["doesn't stay", "doesn't stay", "doesn't stay"]}, "SiO₂": {"r²SCAN+rVV10": ["stays", "stays", "is thinned by heat"], "rev-vdW-DF2": ["stays", "stays", "is thinned by heat"], "optB88-vdW": ["stays", "stays", "is thinned by heat"], "HSE06-D3(BJ)": ["stays", "stays", "is thinned by heat"], "ωB97M-V": ["stays", "stays", "is thinned by heat"]}}, "log10_of_the_precursor's_uptake_on_Cu(111)_over_that_on_SiO₂": {"without the inhibitor": {"r²SCAN+rVV10": ["0.0 to 1.8", 2.6, 3.2], "rev-vdW-DF2": [4.7, 5.0, 5.2], "optB88-vdW": ["0.0 to 1.5", 2.4, 3.0], "spread": [4.7, 2.6, 2.2]}}, "at_250_C": {"the inhibitor": "By r²SCAN+rVV10, on Cu(111) the inhibitor doesn't stay, and on SiO₂ it stays. On SiO₂ the inhibitor's own barrier is rough, as its top is no saddle. On SiO₂ heat removes a better-held molecule of the layer in very roughly 10^1 s (C₃H₉OSi* + H* → C₃H₁₀OSi, +2.2 eV), but that uses up the acidic H, and so only thins it. What that leaves can differ from the calculated gap. On SiO₂ one more molecule would still lower the free energy, by about 0.5 eV. On SiO₂ our full layer is denser than most measured trimethylsilyl layers on silica, so a real one may block far less.", "without the inhibitor": "By r²SCAN+rVV10, on Cu(111) the precursor is taken up by reacting (Hf(NO₃)₄ → HfN₄O₁₂*, with its ring open), at about 10^4 s⁻¹. On Cu(111) DFT didn't search for a barrier on the way to that path's start, so the rate may be too high. On SiO₂ the precursor is taken up by reacting (O–H* + Hf(NO₃)₄ → O–Hf(NO₃)₃* + HNO₃), at about 10^1 s⁻¹. Its calculated uptake is at least tenfold faster on Cu(111) by all 3 methods. It's over 1 s⁻¹ on both by r²SCAN+rVV10 and optB88-vdW."}}, "run_times": {"about": "Measured hours of all the calculations that this pair draws on, most of which other records share. A card is a GPU.", "programs": ["dft", "dft", "PET-MAD-S 1.6.0", "dft-python", "simple-dftd3 1.7"], "r²SCAN+rVV10": {"core_hours": 826.83, "card_hours": 0.17}, "rev-vdW-DF2": {"core_hours": 64.83}, "optB88-vdW": {"core_hours": 55.44}, "HSE06-D3(BJ)": {"core_hours": 40.6, "card_hours": 0.16}, "ωB97M-V": {"core_hours": 163.07, "card_hours": 0.32}, "searches, and other runs": {"core_hours": 413.35, "card_hours": 0.2}}}